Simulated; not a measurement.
{"title": "Later ligand exchange, on amorphous SiO₂ with 4.1 OH per nm²: first In(acac)₃ binds at O–H and loses acac as Hacac; and in this step the grafted group loses acac as Hacac to another O–H", "sort": "later ligand exchange", "process": "Steps of this sort occur in a precursor's half-cycle of atomic layer deposition. These molecules and this surface are one of many combinations that were calculated for comparison, and need not be a working process.", "equation": "O–H* + O–In(acac)₂* → (O)₂In(acac)* + Hacac", "notation": "A star marks what is bound to the surface. The atoms before a grafted atom count the surface's hydrogens that its ligands have taken, and it may be bonded to more. acac is acetylacetonato.", "surface": "amorphous SiO₂ with 4.1 OH per nm², carrying the product of O–H* + In(acac)₃ → O–In(acac)₂* + Hacac. Its In atom is bonded to one O of the face's own", "molecules": ["In(acac)₃, tris(acetylacetonato)indium", "Hacac, acetylacetone (enol)"], "series": [{"series": "on several surfaces: first In(acac)₃ binds at X–H and loses acac as Hacac; and in this step the grafted group loses acac as Hacac to another X–H", "what_changes": "the surface", "here": "amorphous SiO₂ with 4.1 OH per nm²"}, {"series": "on amorphous SiO₂ with 4.1 OH per nm²: first M(acac)₃ binds at O–H and loses acac as Hacac; and in this step the grafted group loses acac as Hacac to another O–H", "what_changes": "the central atom M", "here": "In"}, {"series": "on amorphous SiO₂ with 4.1 OH per nm²: first InL₃ binds at O–H and loses L as HL; and in this step the grafted group loses L as HL to another O–H", "what_changes": "the ligand L", "here": "acac"}], "method": {"slab": "The slab was cut from a glass that the learned potential PET-MAD-S 1.6 quenched from the melt, and that r²SCAN+rVV10 relaxed to zero stress. Its lower part is held, and the cut bonds there are capped with H or OH. That potential chose which silanols to condense, and annealed the top, and r²SCAN+rVV10 then chose among several forms. This is one patch of 1.5 nm² of one glass, whose sites differ from each other and from other patches'. It has strained small rings, and hollows about 5 Å deep. The first exchange was kept to silanols with another Si's within 3.2 Å, so that a second is in reach. For this record DFT relaxed all but the 34 held atoms of the slab's 129 (InSi₂₉C₁₀H₂₅O₆₄), in a periodic cell of 12.05 by 12.04 Å at 91° (1.45 nm²) that is 27.5 Å high. Any DFT that went into making the slab beforehand, as for its lattice constants, was done in our DFT code, another plane-wave PAW code.", "dft": "Plane-wave PAW DFT in VASP 6.6.1, with a cutoff of 500 eV, the Γ point alone, Gaussian smearing of 0.01 eV and a dipole correction. Each gas is one molecule in a box, at the same cutoff. The PAW datasets are VASP's C_GW_new, H_GW, In_d, O_GW_new and Si, whose projectors are applied in real space on slabs. Structures were converged on r²SCAN+rVV10's own forces, to 0.03 eV/Å unless a doubt says otherwise, by our optimiser, in which a learned potential only chooses the next point. Each energy is then a single point from a fresh start, with its total moment held at a whole number. Where a closed shell on a slab had orbitals that polarise easily, or a narrow gap, a start with opposed moments was tried too, and a triplet if that won, if the gap was narrow or, in r²SCAN+rVV10, if one atom had filled and empty levels close together. A molecule with a small gap was tried at other total moments. Other methods began from r²SCAN+rVV10's moments, and on a slab kept an open shell's total. The lowest state is given, and that search can miss a lower one. The values in HSE06-D3(BJ), rev-vdW-DF2 and RPBE are such single points on r²SCAN+rVV10's structures, and not those methods' own minima or saddles. RPBE has no dispersion term, so can put a state that dispersion binds, as it does a large adsorbed molecule, far too high. Short launches in RPBE start each run, seed its spins, and print the charges of r²SCAN+rVV10's orbitals, which they then hold still. Their energies and forces, of which VASP can warn, aren't used.", "search": "Paths were searched with the potential PET-MAD (PET-MAD-S 1.6, learned from r²SCAN without spin), with D3(BJ) added. From 6 choices of reacting atoms it relaxed 224 poses with the bonds half made, tried to climb from 32 of them to saddles, and drove the bonds from 20 other starts, and found 22 paths, repeats included. A second learned potential made 174 further searches for saddles. The path that is given began as the second potential's proposal. 8 of the lowest paths were then tried in DFT. The record gives one that runs downhill from the gas if there is one, and otherwise the lowest, preferring those without side reactions. Each saddle has a negative curvature in DFT, and was followed down on both sides. A lower path, or another reaction altogether, may exist.", "zero_point_terms": "They are harmonic, from the vibrations of 11 atoms at and around the reacting bonds, with all the others held. Each is for r²SCAN+rVV10's own states, and needn't suit a method whose value is between others. None is given for a value whose free molecule isn't wholly among those atoms. DFT's are from central differences of 0.03 Å, which soften the turning of an X–H, so that a free H₂'s or HF's reads up to about 200i cm⁻¹. "}, "known_errors": ["This sort of step missed our check against measurements. Against 4 measured apparent activation energies, of silanes with silica's OH and of water with Al–CH₃, with zero-point terms added, r²SCAN+rVV10 was off by 0.27 eV on average (31% of their mean size), and too low in 2. On the same structures the error was 0.26 eV (30%) in HSE06-D3(BJ), 0.28 eV (33%) in rev-vdW-DF2, 0.48 eV (56%) in RPBE. Of 5 differences over 0.3 eV between those cases, r²SCAN+rVV10 had the right sign in 3, and was off by 0.45 eV (55%) on average. One reference was measured in supercritical CO₂, and one is our slope through two measured rates. No barrier of a metal precursor, or on a nitride, was checked. As a rough test of energies, one molecule's ligand exchanges in r²SCAN+rVV10 released this share of a whole cycle's measured heat, which includes the film's condensation: 72% for Al₂O₃. These checks, and any counts of repeated searches, are from calculations in our DFT code, another code. On our DFT code's structures for 81 cases, VASP's barriers and energies differed from that code's by a mean 0.016 eV in r²SCAN+rVV10 (1.4% of their mean size), by 0.009 eV or less in HSE06-D3(BJ) and RPBE (under 1%), and by 0.031 eV in rev-vdW-DF2 (3%). In the 38 quickest of 64 cases that were repeated whole, r²SCAN+rVV10's values differed by a median 0.013 eV (1%). But three of those searches ended with another path or site, and had values up to fourfold, or 1.5 eV, apart.", "In 97 random steps of this kind, searched with one potential, a second search with twice the tries found a path more than 0.1 eV lower, or one with no barrier, in 16, where barriers averaged 0.9 eV. Three slower ones hadn't ended, and neither search can find a mechanism that wasn't among its routes.", "In our DFT code, a finer k-mesh moved barriers and reaction energies by under 0.01 eV on average (under 1%), and by 0.17 eV at most.", "Energies are electronic ones, extrapolated to no smearing, with no zero-point, thermal or entropy terms and no spin–orbit coupling. They hold for this slab and coverage, and the slab's size wasn't varied for this case."], "doubts": ["Some of these results are doubtful; see the notes after them."], "reacting_bonds": {"site_and_mechanism": "at an OH bonded to one Si, with that group's own hydrogen", "bonds_to_form": ["H93–O104", "In101–O92"], "bonds_to_break": ["O92–H93"], "bonds_free_to_break_or_stay": ["In101–O104", "In101–O108"]}, "outcome": "One saddle was found on the path. The path's largest rise is from the surface before the step to the products apart.", "values": [{"quantity": "barrier", "definition": "The energy of the saddle less that of the surface before the step. The path itself starts 0.27 eV above the latter, and no barrier between those two was calculated.", "eV": {"r²SCAN+rVV10": 0.75, "HSE06-D3(BJ)": 0.84, "rev-vdW-DF2": 0.77, "RPBE": 0.79}, "agreement": "The slab's 3 methods with dispersion span 0.09 eV, or 12% of r²SCAN+rVV10's value.", "zero_point_term_to_add_eV": {"r²SCAN+rVV10": -0.09}}, {"quantity": "reverse barrier", "definition": "The energy of the saddle less that of the path's end.", "eV": {"r²SCAN+rVV10": 0.12, "HSE06-D3(BJ)": 0.15, "rev-vdW-DF2": 0.12, "RPBE": 0.12}, "agreement": "The slab's 3 methods with dispersion span 0.03 eV, or 25% of r²SCAN+rVV10's value.", "zero_point_term_to_add_eV": {"r²SCAN+rVV10": -0.08}}, {"quantity": "largest rise", "definition": "Each method's own largest rise from one state to a later one, between the reactants and the products, among the states that it calculated. In r²SCAN+rVV10 it's from the surface before the step to the products apart.", "eV": {"r²SCAN+rVV10": 1.64, "HSE06-D3(BJ)": 1.6, "rev-vdW-DF2": 1.46, "RPBE": 0.79}, "agreement": "The slab's 3 methods with dispersion span 0.18 eV, or 11% of r²SCAN+rVV10's value."}, {"quantity": "reaction energy", "definition": "The energy of the products apart less that of the surface before the step. It's negative where the step releases energy. The surface after was relaxed from this path's end, and may not be in its lowest form.", "eV": {"r²SCAN+rVV10": 1.64, "HSE06-D3(BJ)": 1.6, "rev-vdW-DF2": 1.46, "RPBE": 0.73}, "agreement": "The slab's 3 methods with dispersion agree on the sign, and span 0.18 eV, or 11% of r²SCAN+rVV10's value. RPBE, without dispersion, has the same sign as r²SCAN+rVV10."}, {"quantity": "reaction energy before anything leaves", "definition": "The energy of the path's end less that of the surface before the step.", "eV": {"r²SCAN+rVV10": 0.63, "HSE06-D3(BJ)": 0.69, "rev-vdW-DF2": 0.66, "RPBE": 0.67}, "agreement": "The slab's 3 methods with dispersion agree on the sign, and span 0.06 eV, or 10% of r²SCAN+rVV10's value. RPBE, without dispersion, has the same sign as r²SCAN+rVV10.", "zero_point_term_to_add_eV": {"r²SCAN+rVV10": -0.01}}, {"quantity": "desorption energy of what leaves", "definition": "The energy of the products apart less that of the path's end. It includes the surface's relaxation afterwards, and no barrier to it was searched for.", "eV": {"r²SCAN+rVV10": 1.02, "HSE06-D3(BJ)": 0.91, "rev-vdW-DF2": 0.8, "RPBE": 0.06}, "agreement": "The slab's 3 methods with dispersion agree on the sign, and span 0.22 eV, or 22% of r²SCAN+rVV10's value. RPBE, without dispersion, has the same sign as r²SCAN+rVV10."}], "rate_constants": {"about": "log₁₀ of rates in s⁻¹ over one saddle at one site, by harmonic transition-state theory. Each takes its method's energies, and r²SCAN+rVV10's quantum vibrations of the atoms that the zero-point terms cover, with those under 50 cm⁻¹ raised to that. The spread is that of the methods with dispersion. It isn't the whole error, since tunnelling, other paths, anharmonic motion and the other atoms' entropy are left out. None is given where a barrier is too low for the theory, or from a molecule that the method binds by under 3kT. They haven't been checked against measurements, and aren't rates of growth or etching.", "tables": [{"of": "From the surface before the step over the saddle. The products lie above this saddle, so the whole step can be far slower.", "rates": [{"celsius": 100, "log10_per_second": {"r²SCAN+rVV10": 3.7, "HSE06-D3(BJ)": 2.4, "rev-vdW-DF2": 3.3, "RPBE": 3.1}, "spread_in_decades": 1.3}, {"celsius": 200, "log10_per_second": {"r²SCAN+rVV10": 5.6, "HSE06-D3(BJ)": 4.6, "rev-vdW-DF2": 5.3, "RPBE": 5.1}, "spread_in_decades": 1.0}, {"celsius": 300, "log10_per_second": {"r²SCAN+rVV10": 6.8, "HSE06-D3(BJ)": 6.0, "rev-vdW-DF2": 6.5, "RPBE": 6.4}, "spread_in_decades": 0.8}, {"celsius": 400, "log10_per_second": {"r²SCAN+rVV10": 7.6, "HSE06-D3(BJ)": 6.9, "rev-vdW-DF2": 7.4, "RPBE": 7.3}, "spread_in_decades": 0.7}]}, {"of": "Backwards from the path's end over the saddle. The molecule can desorb instead, so this doesn't rank gases by how readily they react.", "rates": [{"celsius": 100, "log10_per_second": {"r²SCAN+rVV10": null, "HSE06-D3(BJ)": 11.7, "rev-vdW-DF2": null, "RPBE": null}}, {"celsius": 200, "log10_per_second": {"r²SCAN+rVV10": null, "HSE06-D3(BJ)": 11.9, "rev-vdW-DF2": null, "RPBE": null}}, {"celsius": 300, "log10_per_second": {"r²SCAN+rVV10": null, "HSE06-D3(BJ)": 12.0, "rev-vdW-DF2": null, "RPBE": null}}, {"celsius": 400, "log10_per_second": {"r²SCAN+rVV10": null, "HSE06-D3(BJ)": 12.1, "rev-vdW-DF2": null, "RPBE": null}}]}]}, "notes": ["A separate search over sites and conformers found no product of this equation alone that lies more than 0.05 eV below this path's.", "HSE06-D3(BJ)'s exact exchange is on VASP's coarser grid (PRECFOCK = Fast). "], "states": {"about": "All of these are r²SCAN+rVV10's, unless a key names another method. An atom's number is its place in the cell, and a bonded neighbour is any atom within about 1.3 times the sum of the covalent radii, which at a saddle can be a mere contact. Energies count from the surface before the step, with any arriving gas far away. An imaginary wavenumber is from DFT's curvature along a direction that the optimiser's model gave, so its size is roughly a lower limit. Stiff vibrations are the harmonic ones above 1300 cm⁻¹, of the atoms around the reacting bonds alone. A slab's gap and edges are those of the whole thin slab at its k-points, surface states and underside included, so they aren't the material's own. Where a molecule has no bound empty level, its LUMO is a state of its box. The dipole is the whole cell's, and is positive where its positive end is on top. Bader's charges are from VASP's smooth valence density, in basins that critic2 found, and in tests lay up to 0.23 e from those of our DFT code (about 6% of Si's, and 10% of H's). Bader's charges are left out where their basins were doubtful, and on a slab with covalent bonds between like atoms, where their signs can mislead. Hirshfeld's are on another scale, and are usually several times smaller. ", "in_order": [{"state": "the surface before the step", "is": "a minimum", "energy_eV": 0.0, "lengths_Å": {"H93–O104": 4.64, "In101–O92": 4.25, "O92–H93": 0.98, "In101–O104": 2.1, "In101–O108": 2.16}, "stiff_vibrations_per_cm": [1380, 1538, 3472], "bonded_neighbours_Å": {"O92": "H93 0.98, Si71 1.60", "H93": "O92 0.98", "In101": "O100 2.04, O118 2.09, O104 2.10, O122 2.10, O108 2.16", "O104": "C103 1.28, In101 2.10", "O108": "C106 1.29, In101 2.16"}, "bader_charges_e": {"O92": -1.5, "H93": 0.69, "In101": 2.01, "O104": -1.21, "O108": -1.23}, "hirshfeld_charges_e": {"O92": -0.3, "H93": 0.12, "In101": 0.71, "O104": -0.22, "O108": -0.19}, "gap_eV": {"r²SCAN+rVV10": 3.37, "HSE06-D3(BJ)": 4.19}, "band_edges_from_the_vacuum_eV": {"r²SCAN+rVV10": {"highest_filled": -5.79, "lowest_empty": -2.41}, "HSE06-D3(BJ)": {"highest_filled": -6.25, "lowest_empty": -2.06}}, "dipole_e_Å": 0.22}, {"state": "the path's start", "is": "a minimum", "energy_eV": 0.27, "lengths_Å": {"H93–O104": 2.79, "In101–O92": 2.96, "O92–H93": 0.97, "In101–O104": 2.14, "In101–O108": 2.13}}, {"state": "the saddle", "is": "a saddle", "energy_eV": 0.75, "lengths_Å": {"H93–O104": 1.27, "In101–O92": 2.21, "O92–H93": 1.12, "In101–O104": 2.94, "In101–O108": 2.11}, "angles_deg": {"O92–H93–O104": 160, "In101–O104–H93": 55, "H93–O92–In101": 88, "O104–In101–O92": 52, "O108–In101–O92": 83}, "stiff_vibrations_per_cm": [1411, 1550, 1714], "bonded_neighbours_Å": {"O92": "H93 1.12, Si71 1.62, In101 2.21", "H93": "O92 1.12", "In101": "O100 2.05, O118 2.10, O122 2.10, O108 2.11, O92 2.21", "O104": "C103 1.28", "O108": "C106 1.28, In101 2.11"}, "hirshfeld_charges_e": {"O92": -0.28, "H93": 0.1, "In101": 0.72, "O104": -0.2, "O108": -0.21}, "gap_eV": {"r²SCAN+rVV10": 3.75, "HSE06-D3(BJ)": 4.59}, "dipole_e_Å": 0.23}, {"state": "the path's end", "is": "a minimum", "energy_eV": 0.63, "lengths_Å": {"H93–O104": 1.02, "In101–O92": 2.09, "O92–H93": 1.52, "In101–O104": 3.51, "In101–O108": 2.18}, "stiff_vibrations_per_cm": [1313, 1434, 1579, 2695], "bonded_neighbours_Å": {"O92": "Si71 1.61, In101 2.09", "H93": "O104 1.02", "In101": "O100 2.05, O92 2.09, O122 2.10, O118 2.11, O108 2.18", "O104": "H93 1.02, C103 1.30", "O108": "C106 1.26, In101 2.18"}, "hirshfeld_charges_e": {"O92": -0.34, "H93": 0.11, "In101": 0.72, "O104": -0.14, "O108": -0.21}, "gap_eV": {"r²SCAN+rVV10": 3.48, "HSE06-D3(BJ)": 4.29}, "dipole_e_Å": 0.45}, {"state": "the surface after the step", "is": "a minimum", "lengths_Å": {"In101–O92": 2.01}, "bonded_neighbours_Å": {"O92": "Si71 1.60, In101 2.01", "In101": "O92 2.01, O100 2.05, O118 2.07, O122 2.08"}, "hirshfeld_charges_e": {"O92": -0.38, "In101": 0.77}, "gap_eV": {"r²SCAN+rVV10": 3.82, "HSE06-D3(BJ)": 4.65}, "band_edges_from_the_vacuum_eV": {"r²SCAN+rVV10": {"highest_filled": -6.68, "lowest_empty": -2.86}, "HSE06-D3(BJ)": {"highest_filled": -7.16, "lowest_empty": -2.5}}, "dipole_e_Å": -0.19}, {"state": "the leaving gas", "is": "a molecule of C₅H₈O₂", "lengths_Å": {"H93–O104": 1.03}, "stiff_vibrations_per_cm": [1331, 1552, 1630, 2609], "bonded_neighbours_Å": {"H93": "O104 1.03", "O104": "H93 1.03, C103 1.32", "O108": "C106 1.25"}, "bader_charges_e": {"H93": 0.67, "O104": -1.22, "O108": -1.18}, "hirshfeld_charges_e": {"H93": 0.11, "O104": -0.17, "O108": -0.23}, "homo_lumo_gap_eV": {"r²SCAN+rVV10": 4.07, "HSE06-D3(BJ)": 4.95}}]}, "structures": {"about": "Positions in Å of the reacting groups and the atoms that hold them, with the vacuum along +z. The slab is periodic in its plane, so two bonded atoms may be printed a cell apart. The minima and saddles are r²SCAN+rVV10's.", "the path's start": "Si71 10.30 0.80 14.49; O92 11.26 1.17 15.76; H93 11.03 0.82 16.63; O100 11.11 5.10 15.64; In101 12.23 3.77 16.76; C102 13.23 0.20 19.17; C103 12.39 1.33 18.63; O104 13.04 2.21 17.98; C105 11.01 1.34 18.87; C106 10.12 2.38 18.53; C107 8.71 2.34 19.03; O108 10.41 3.38 17.80; H109 13.66 -0.34 18.33; H110 12.66 -0.49 19.79; H111 14.06 0.62 19.74; H112 10.61 0.54 19.48; H113 8.03 2.29 18.17; H114 8.53 1.50 19.70; H115 8.50 3.28 19.54; O118 13.83 3.39 15.45; O122 13.30 5.32 17.71", "the saddle": "Si71 10.30 0.83 14.49; O92 11.28 1.26 15.71; H93 11.42 0.90 16.77; O100 11.17 5.07 15.68; In101 11.86 3.27 16.39; C102 11.91 0.07 20.16; C103 11.32 0.89 19.06; O104 11.92 0.77 17.93; C105 10.21 1.70 19.34; C106 9.62 2.71 18.57; C107 8.38 3.37 19.07; O108 10.04 3.16 17.44; H109 11.90 -0.99 19.87; H110 11.39 0.19 21.11; H111 12.96 0.35 20.28; H112 9.78 1.57 20.32; H113 7.55 3.04 18.44; H114 8.17 3.12 20.11; H115 8.46 4.45 18.95; O118 13.63 3.08 15.28; O122 13.01 3.65 18.11", "the path's end": "Si71 10.32 0.84 14.52; O92 11.25 1.22 15.77; H93 11.09 0.77 17.21; O100 11.17 5.05 15.68; In101 11.83 3.18 16.22; C102 10.81 -0.33 20.28; C103 10.59 0.64 19.16; O104 11.24 0.28 18.10; C105 9.76 1.73 19.36; C106 9.47 2.85 18.53; C107 8.37 3.76 18.98; O108 10.03 3.14 17.44; H109 10.44 -1.31 19.98; H110 10.32 -0.02 21.20; H111 11.88 -0.43 20.45; H112 9.25 1.74 20.32; H113 7.44 3.42 18.50; H114 8.23 3.75 20.06; H115 8.56 4.78 18.63; O118 13.64 3.14 15.12; O122 12.96 3.14 17.99"}, "notes_on_the_results": {"doubts": ["Another proposed path, which might be lower, came to nothing in DFT. The path has a hump, at which no saddle was found.", "The step draws O100 and O92, which are to hold In101, from 4.7 to 3.7 Å apart. Its energies include any strain of that, and may be far lower at a closer pair."]}, "run_times": ["search for the lowest product with the learned potential PET-MAD and D3(BJ), 2 runs (129 to 144 atoms): 667 to 1,019 s each on 16 vCPUs (AMD EPYC).", "first guesses at the step's saddles with the learned potential PET-MAD and D3(BJ), 2 runs (129 to 144 atoms): 850 to 1,075 s each on 16 vCPUs (AMD EPYC).", "relaxations with a learned potential, and not DFT, 2 runs (114 to 129 atoms): 41 to 80 s each on one shared H100.", "checks of the proposed structures with the learned potential PET-MAD and D3(BJ), 3 runs (129 to 144 atoms): 101 to 313 s each on 8 vCPUs (AMD EPYC).", "r²SCAN+rVV10 relaxation in VASP, with the learned potential PET-MAD choosing the steps, 11 runs (101 to 129 atoms): 384 to 1,337 s each on 32 vCPUs (AMD EPYC, Intel Xeon).", "r²SCAN+rVV10 single point in VASP, after a rough start in RPBE, 14 runs (101 to 129 atoms): 233 to 880 s each on 32 vCPUs (AMD EPYC, Intel Xeon).", "r²SCAN+rVV10 relaxation of a molecule in VASP, with the learned potential PET-MAD choosing the steps, 5 runs (15 to 43 atoms): 207 to 3,782 s each on 8 vCPUs (AMD EPYC, Intel Xeon).", "r²SCAN+rVV10 single point of a molecule in VASP, after a rough start in RPBE, 3 runs (15 to 43 atoms): 172 to 3,365 s each on 8 vCPUs (AMD EPYC).", "search for the step's paths with the learned potential PET-MAD and D3(BJ) (129 atoms): 7,271 s on 16 vCPUs (AMD EPYC).", "searches for saddles and their ends with a learned potential, and not DFT, 3 runs (129 atoms): 33 to 58 s each on one shared H100.", "turning groups about their bonds, with no energies: 2 s on 4 vCPUs (Intel Xeon).", "r²SCAN+rVV10 search for saddles and their ends in VASP, with the learned potential PET-MAD choosing the steps (129 atoms): 23,488 s on 32 vCPUs (Intel Xeon).", "rev-vdW-DF2 single point of a molecule in VASP, after a rough start in RPBE (15 atoms): 361 s on 8 vCPUs (Intel Xeon).", "RPBE single point of a molecule in VASP, after a rough start in RPBE (15 atoms): 181 s on 8 vCPUs (Intel Xeon).", "HSE06-D3(BJ) single point of a molecule in VASP, after a rough start in RPBE (15 atoms): 89 s on 8 vCPUs (Intel Xeon).", "rev-vdW-DF2 single point in VASP, after a rough start in RPBE, 4 runs (114 to 129 atoms): 427 to 562 s each on 16 vCPUs (AMD EPYC, Intel Xeon).", "RPBE single point in VASP, after a rough start in RPBE, 4 runs (114 to 129 atoms): 398 to 429 s each on 16 vCPUs (AMD EPYC).", "HSE06-D3(BJ) single point in VASP, after a rough start in RPBE, 4 runs (114 to 129 atoms): 464 to 704 s each on 32 vCPUs (AMD EPYC, Intel Xeon).", "r²SCAN+rVV10 force constants by finite differences in VASP, 4 runs (114 to 129 atoms): 2,718 to 5,930 s each on 32 vCPUs (AMD EPYC, Intel Xeon).", "r²SCAN+rVV10 force constants by finite differences in VASP (15 atoms): 2,140 s on 8 vCPUs (Intel Xeon)."]}